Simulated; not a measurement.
{"material": "amorphous SiO₂/largely crystalline HfO₂ with an oxide layer of 75% Al and 25% Ge", "family": "dipole layers between amorphous silica and largely crystalline hafnia", "design": {"dopant": "Ge", "codopant": "Al", "share": 75}, "added_cations_1e14_per_cm2": {"Al": 5.44, "Ge": 1.81}, "method": "Learned potentials made this structure. NEP89 quenched the two films, and PET-MAD relaxed them, and then, with every mass set to 25 u, melted the middle of the stack at 5000 K, held it at 3200 K for 4.5 ps, cooled it to 1400 K in 9 ps and then to 100 K, and relaxed it. r²SCAN at 500 eV (PAW, Γ point, dipole correction) then relaxed it for up to 12 steps, towards 0.12 eV/Å. Atoms tagged 0 stayed where the potentials put them, and those tagged 2 moved as one body. The undoped stacks' and crystalline oxides' values were calculated beforehand in the DFT code, with the same PAW files. A threshold shift is the vacuum step of a blank, which is the same stack with a layer of HfO₂, less this stack's.", "check_against_measurements": "This method missed its check: for six elements, differences between mean shifts were 0.32 V off, where 0.25 was allowed and predicting no change gives 0.44. That supports a large change's direction, and not its size. The other quantities are unchecked. Measured with Al alone, in other stacks: +40 mV for each 10¹⁴/cm² (Suarez-Segovia et al., IEEE Electron Device Letters), and +0.12 V for 0.56 nm of its oxide (Zheng et al., IEEE Transactions on Electron Devices, 2022). No measured shift was compared for Ge.", "limits": "There is no silicon channel, gate metal or fixed charge, and the layer was put at the interface by hand. The potentials have no explicit long-range electrostatics. PET-MAD's energies favour large dipoles more than r²SCAN's do, so it probably exaggerates differences between layers. The slab's free faces can set its gap. The melt's height is fixed by an assumed volume for each oxide, which the added thickness mostly repeats.", "note": "This is one small glass. Its step scatters from glass to glass by 0.6 to 1.2 V, depending on the layer, so only the mean of many is a prediction. A state's shares are as the DFT code divides it among the atoms, and another division would give other shares.", "zero_of_the_shifts": "The blank only adds HfO₂ to HfO₂, which should shift nothing, yet its vacuum step lies 0.26 ± 0.05 V from that of the stack with no layer, for an unknown cause. So the zero of these shifts is unsure by about that much, and those from the blank were mostly more negative than the measured ones.", "threshold_shift_of_all_cells_V": {"mean": 0.224, "standard_error": 0.083, "cells": 125, "mean_from_the_stack_with_no_layer": 0.476}, "r2SCAN": {"vacuum_step_hafnia_less_silica_eV": -1.819, "slab_gap_eV": 4.054, "highest_filled_state_shares": {"O": 0.96, "Si": 0.0, "Hf": 0.02, "Ge": 0.0, "Al": 0.02}, "lowest_empty_state_shares": {"O": 0.39, "Si": 0.0, "Hf": 0.61, "Ge": 0.0, "Al": 0.0}, "threshold_shift_V": -0.077, "largest_force_left_eV_per_angstrom": 0.062, "dopants": {"Al": {"effective_coordination_number": 4.32, "oxygen_bond_angstrom": 1.814, "share_of_its_oxygens_on_Si": 0.3, "share_of_its_oxygens_on_Hf": 0.6}, "Ge": {"effective_coordination_number": 4.25, "oxygen_bond_angstrom": 1.791, "share_of_its_oxygens_on_Si": 0.11, "share_of_its_oxygens_on_Hf": 0.56}}, "Si_O_Si_bridges": 43, "oxygens_on_one_Si": 10, "O_O_bonds": 0}, "structure_from_the_learned_potentials": {"cell_angstrom": [10.5, 10.5, 29.0], "elements": "O O O O Si Si O Si Si Si Si O O Si O O O O Si O O O Si O O O Si Si O Si Si Si Si O O O O Si O O O Si O Si O O O O Si O O O O O O Si Si O Si O O O O O Si O O O O Si O O Hf O O O O O O O O O O O O O O Hf O Hf O Hf O O Hf O O O O O Hf Hf O Hf O O O O O Hf O Hf Hf Hf O Hf O Hf O Hf O O O O O O Hf Hf Hf O Hf O O O Hf Hf Hf O O O O Hf Hf O Ge O Al O O Al Al Al O O O O O O O Ge Al O Al O O", "tags": "111001101011111101001001001001000101011101111011100000110100111010100101112111121122211222112212121121212222222112221212121211122212112121121112111111111111111111111", "positions_angstrom": [[1.54, 3.282, 10.885], [5.547, 6.891, 17.55], [4.674, 6.329, 15.21], [1.158, 9.436, 7.445], [10.282, 9.322, 8.251], [7.042, 6.783, 12.732], [5.288, 0.376, 12.865], [3.871, 9.848, 6.759], [1.642, 1.731, 11.205], [7.702, 5.45, 6.71], [3.504, 0.385, 9.513], [6.318, 9.046, 10.837], [2.08, 5.719, 11.115], [8.798, 7.658, 14.838], [8.17, 2.107, 12.756], [2.718, 1.438, 12.406], [6.388, 6.367, 6.511], [4.172, 10.276, 10.815], [8.786, 3.986, 9.104], [4.925, 8.612, 6.589], [10.235, 4.664, 9.577], [4.45, 1.598, 9.08], [5.206, 7.167, 7.272], [0.187, 1.118, 11.451], [5.641, 7.363, 8.837], [8.546, 9.056, 5.671], [5.619, 4.244, 12.904], [4.771, 2.083, 7.567], [7.656, 3.997, 5.976], [1.286, 4.678, 10.104], [1.164, 9.407, 5.833], [3.706, 4.853, 8.167], [9.131, 0.048, 6.074], [4.458, 4.968, 9.659], [3.899, 6.18, 7.232], [8.21, 3.293, 10.409], [9.299, 10.493, 7.704], [7.316, 2.416, 11.416], [8.968, 10.139, 12.368], [5.949, 7.783, 13.356], [9.624, 7.906, 7.79], [10.3, 10.024, 11.42], [4.268, 4.977, 12.37], [8.855, 0.835, 13.511], [6.761, 1.024, 10.774], [0.422, 7.996, 5.425], [2.057, 0.95, 9.842], [6.912, 6.655, 11.11], [5.766, 7.582, 10.418], [3.931, 3.467, 7.336], [6.352, 2.299, 7.435], [4.395, 0.877, 6.524], [0.125, 0.099, 5.368], [2.744, 9.601, 5.574], [1.442, 2.184, 16.787], [3.72, 0.529, 13.301], [9.46, 7.758, 6.155], [0.876, 9.183, 12.267], [7.792, 2.586, 6.782], [8.871, 6.288, 5.935], [6.812, 5.278, 13.277], [10.21, 1.277, 14.3], [8.502, 7.252, 13.29], [8.246, 1.367, 5.792], [5.711, 10.436, 11.339], [8.867, 2.793, 7.993], [3.593, 0.262, 17.596], [2.251, 5.004, 8.866], [7.91, 5.144, 8.316], [3.736, 5.69, 11.017], [3.472, 9.816, 8.347], [10.268, 9.457, 9.881], [1.821, 6.187, 18.509], [3.147, 7.751, 18.152], [1.385, 9.459, 23.63], [5.183, 9.354, 15.804], [2.026, 9.358, 16.056], [8.523, 4.387, 18.032], [5.721, 5.703, 19.739], [6.628, 5.961, 23.632], [5.534, 2.394, 19.141], [1.196, 6.73, 13.981], [1.7, 7.709, 21.813], [9.443, 9.464, 23.58], [9.439, 5.968, 23.587], [3.684, 3.763, 15.976], [0.641, 0.418, 18.573], [5.48, 0.711, 23.201], [4.23, 4.218, 21.62], [8.072, 5.965, 22.11], [8.249, 7.543, 18.034], [4.667, 7.554, 19.402], [4.23, 0.712, 21.615], [6.955, 4.213, 21.817], [7.208, 5.918, 18.289], [6.954, 0.713, 21.816], [3.112, 5.974, 20.076], [4.186, 5.971, 23.578], [8.327, 5.936, 20.046], [1.187, 4.105, 18.3], [5.484, 4.213, 23.204], [4.468, 0.548, 19.429], [6.954, 7.713, 21.819], [4.487, 4.08, 19.564], [1.703, 0.711, 21.813], [9.482, 0.713, 21.626], [9.442, 2.463, 23.581], [6.629, 9.463, 23.632], [1.7, 4.215, 21.807], [2.818, 9.461, 22.096], [4.187, 9.464, 23.57], [9.334, 0.78, 19.465], [1.952, 9.459, 18.104], [0.237, 0.711, 23.208], [9.481, 4.215, 21.628], [5.479, 7.712, 23.205], [0.165, 2.412, 19.844], [0.238, 4.212, 23.208], [1.681, 5.785, 16.468], [0.235, 7.71, 23.211], [0.608, 7.976, 18.351], [1.384, 5.958, 23.631], [8.733, 9.457, 20.04], [1.384, 2.465, 23.624], [5.515, 3.295, 14.157], [2.979, 2.392, 19.71], [7.38, 2.611, 17.755], [2.82, 5.963, 22.099], [8.07, 9.463, 22.109], [4.187, 2.464, 23.569], [9.824, 4.213, 19.557], [6.628, 2.462, 23.628], [7.817, 0.497, 18.007], [2.918, 9.696, 19.951], [8.072, 2.462, 22.107], [9.496, 7.642, 19.52], [2.819, 2.464, 22.094], [6.115, 4.35, 17.188], [8.192, 2.492, 19.805], [9.482, 7.71, 21.626], [0.301, 5.974, 19.806], [1.27, 8.689, 14.121], [7.008, 10.266, 16.275], [4.229, 7.711, 21.617], [0.468, 5.716, 15.171], [9.027, 2.304, 16.691], [1.973, 3.915, 16.551], [7.414, 8.159, 15.582], [6.02, 3.308, 11.656], [4.819, 2.501, 15.451], [10.447, 2.287, 15.704], [3.594, 10.162, 15.818], [7.826, 0.281, 14.649], [4.286, 7.22, 10.989], [6.031, 1.609, 16.424], [5.513, 9.37, 19.374], [3.607, 4.996, 17.978], [3.788, 1.189, 14.848], [3.143, 9.615, 13.844], [4.701, 5.323, 16.59], [1.454, 2.209, 18.651], [0.626, 3.943, 15.198], [5.665, 7.783, 15.068], [9.951, 8.77, 14.944], [9.358, 6.266, 15.564]]}, "structure_after_r2SCAN": {"cell_angstrom": [10.5, 10.5, 29.0], "elements": "O O O O Si Si O Si Si Si Si O O Si O O O O Si O O O Si O O O Si Si O Si Si Si Si O O O O Si O O O Si O Si O O O O Si O O O O O O Si Si O Si O O O O O Si O O O O Si O O Hf O O O O O O O O O O O O O O Hf O Hf O Hf O O Hf O O O O O Hf Hf O Hf O O O O O Hf O Hf Hf Hf O Hf O Hf O Hf O O O O O O Hf Hf Hf O Hf O O O Hf Hf Hf O O O O Hf Hf O Ge O Al O O Al Al Al O O O O O O O Ge Al O Al O O", "tags": "111001101011111101001001001001000101011101111011100000110100111010100101112111121122211222112212121121212222222112221212121211122212112121121112111111111111111111111", "positions_angstrom": [[1.522, 3.213, 10.864], [5.206, 6.629, 17.654], [4.484, 6.137, 15.264], [1.158, 9.436, 7.445], [10.282, 9.322, 8.251], [6.905, 6.624, 12.758], [5.167, 0.22, 12.916], [3.871, 9.848, 6.759], [1.605, 1.66, 11.206], [7.702, 5.45, 6.71], [3.502, 0.383, 9.507], [6.281, 8.952, 10.924], [2.046, 5.658, 11.129], [8.624, 7.498, 14.867], [8.105, 2.051, 12.745], [2.656, 1.328, 12.421], [6.388, 6.367, 6.511], [4.152, 10.232, 10.793], [8.786, 3.986, 9.104], [4.925, 8.612, 6.589], [10.229, 4.631, 9.594], [4.45, 1.598, 9.08], [5.206, 7.167, 7.272], [0.165, 1.03, 11.487], [5.641, 7.363, 8.837], [8.546, 9.056, 5.671], [5.51, 4.115, 12.91], [4.771, 2.083, 7.567], [7.656, 3.997, 5.976], [1.285, 4.627, 10.1], [1.164, 9.407, 5.833], [3.706, 4.853, 8.167], [9.131, 0.048, 6.074], [4.45, 4.935, 9.662], [3.899, 6.18, 7.232], [8.145, 3.267, 10.385], [9.299, 10.493, 7.704], [7.264, 2.363, 11.392], [8.862, 10.074, 12.318], [5.776, 7.579, 13.383], [9.624, 7.906, 7.79], [10.228, 9.95, 11.427], [4.212, 4.918, 12.361], [8.703, 0.725, 13.489], [6.706, 0.942, 10.818], [0.422, 7.996, 5.425], [2.04, 0.906, 9.84], [6.797, 6.524, 11.135], [5.717, 7.518, 10.429], [3.931, 3.467, 7.336], [6.352, 2.299, 7.435], [4.395, 0.877, 6.524], [0.125, 0.099, 5.368], [2.744, 9.601, 5.574], [1.194, 1.96, 16.847], [3.587, 0.352, 13.325], [9.46, 7.758, 6.155], [0.721, 9.035, 12.298], [7.792, 2.586, 6.782], [8.871, 6.288, 5.935], [6.726, 5.114, 13.319], [10.029, 1.099, 14.346], [8.349, 7.139, 13.306], [8.246, 1.367, 5.792], [5.661, 10.352, 11.388], [8.867, 2.793, 7.993], [3.338, -0.019, 17.642], [2.251, 5.004, 8.866], [7.91, 5.144, 8.316], [3.7, 5.643, 11.01], [3.472, 9.816, 8.347], [10.25, 9.426, 9.88], [1.467, 5.934, 18.565], [2.809, 7.483, 18.227], [0.998, 9.168, 23.68], [4.979, 9.156, 15.813], [1.829, 9.116, 16.056], [8.191, 4.112, 18.097], [5.356, 5.399, 19.81], [6.24, 5.67, 23.682], [5.185, 2.122, 19.17], [1.0, 6.506, 14.008], [1.312, 7.418, 21.863], [9.056, 9.173, 23.63], [9.052, 5.677, 23.637], [3.416, 3.578, 15.945], [0.313, 0.158, 18.581], [5.093, 0.42, 23.251], [3.843, 3.927, 21.67], [7.685, 5.673, 22.16], [7.954, 7.213, 18.05], [4.311, 7.263, 19.485], [3.842, 0.42, 21.665], [6.568, 3.922, 21.867], [6.866, 5.637, 18.359], [6.567, 0.421, 21.866], [2.747, 5.673, 20.124], [3.798, 5.68, 23.628], [7.96, 5.667, 20.104], [0.836, 3.856, 18.356], [5.096, 3.922, 23.254], [4.14, 0.256, 19.493], [6.566, 7.422, 21.869], [4.12, 3.79, 19.615], [1.316, 0.42, 21.862], [9.095, 0.422, 21.676], [9.054, 2.171, 23.631], [6.241, 9.172, 23.682], [1.313, 3.924, 21.857], [2.43, 9.169, 22.146], [3.799, 9.173, 23.62], [8.997, 0.494, 19.485], [1.643, 9.203, 18.11], [-0.15, 0.42, 23.257], [9.094, 3.924, 21.677], [5.092, 7.421, 23.255], [-0.183, 2.133, 19.888], [-0.149, 3.921, 23.258], [1.407, 5.566, 16.521], [-0.152, 7.419, 23.261], [0.285, 7.738, 18.424], [0.997, 5.666, 23.681], [8.378, 9.18, 20.075], [0.997, 2.174, 23.674], [5.302, 3.153, 14.14], [2.618, 2.123, 19.775], [7.076, 2.358, 17.792], [2.433, 5.672, 22.149], [7.683, 9.172, 22.159], [3.8, 2.172, 23.619], [9.488, 3.939, 19.621], [6.241, 2.171, 23.678], [7.494, 0.227, 18.006], [2.543, 9.451, 19.983], [7.685, 2.171, 22.157], [9.15, 7.374, 19.559], [2.432, 2.173, 22.144], [5.816, 4.11, 17.198], [7.843, 2.19, 19.853], [9.095, 7.418, 21.676], [-0.06, 5.71, 19.86], [1.105, 8.474, 14.128], [6.796, 10.111, 16.189], [3.842, 7.42, 21.667], [0.236, 5.5, 15.187], [8.772, 2.022, 16.77], [1.726, 3.697, 16.62], [7.227, 8.0, 15.598], [5.938, 3.211, 11.651], [4.595, 2.356, 15.427], [10.197, 2.075, 15.774], [3.383, 9.961, 15.85], [7.621, 0.139, 14.56], [4.217, 7.182, 10.967], [5.797, 1.429, 16.385], [5.164, 9.073, 19.534], [3.261, 4.701, 18.001], [3.601, 0.994, 14.883], [2.977, 9.438, 13.841], [4.4, 5.112, 16.637], [1.109, 1.954, 18.696], [0.36, 3.728, 15.265], [5.472, 7.586, 15.081], [9.8, 8.586, 14.984], [9.137, 6.083, 15.574]]}, "run_times": ["melt and quench of 2 cells with the learned potential PET-MAD, 64 runs (165 atoms): 2,256 to 6,742 s each on 4 vCPUs (AMD EPYC, Intel Xeon).", "r²SCAN relaxation, 128 runs (165 atoms): 96 to 715 s each on 16 vCPUs (AMD EPYC, Intel Xeon).", "HSE06 single point, 4 runs (165 atoms): 383 to 537 s each on 16 vCPUs (AMD EPYC)."]}